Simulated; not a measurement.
{"material": "Fm-3m Au(111) on P6₃/mcm Zr₅Si₃(0001)", "family": "joints between two conductors", "design": {"substrate": "Zr5Si3", "film": "Au", "fit": 1}, "method": "One abrupt interface between two stoichiometric slabs in vacuum, at 0 K, with the film strained to the substrate. Indices are on the axes of each space group's standard setting. Each crystal was relaxed beforehand in r²SCAN+rVV10 in VASP. The learned potential PET-MAD ranked its faces and endings, and with D3 chose the arrangement, and but for magnetic metals and some other magnets set the film's thinning and inner displacements and each slab's far face, which DFT holds as they are. r²SCAN+rVV10 in our DFT code (PAW, 480 eV, dipole correction) relaxed up to 6 Å on each side of the interface, and the same atoms of each slab alone, for up to three pairs of endings. The values are those of the pair with the highest work of separation less the cost of its two cuts, which is the potential's less what the bare slabs gain in DFT.", "check_against_measurements": {"summary": "The works were compared with published values for 30 pairs. The 6 pairs of solid elements, whose values rest on estimated surface energies, were 0.27 J/m² off (root mean square), but the 24 of a metal on a carbide, nitride or boride, mostly measured as liquid drops and then raised by 28% (the median by which the solid metals' calculated surface energies exceed their liquids' measured surface tensions), were 1.3 J/m² too high on average, and their differences hardly beat predicting none (1.15 against 1.26 J/m²). The work functions of 41 faces, nearly all of elements, were 0.31 eV off, and 0.11 eV too low on average. Works between other compounds, and the distance, are unchecked. About a fifth of the library was added after this comparison: most of its magnets, ordered alloys and semimetals, every crystal of over 24 atoms, and those with Pr, Nd or a noble gas.", "properties": {"work of separation": {"bar": "missed, with an error in a change of 1.18 J/m², against a bar of 0.45 and 1.44 for predicting no change", "least_change_taken_as_resolved": "1.45 J/m²"}, "contact potential": {"bar": "missed, with an error in a change of 0.41 eV, against a bar of 0.30 and 0.82 for predicting no change", "least_change_taken_as_resolved": "0.45 eV"}}}, "warnings": ["Nothing tests how far the two crystals would react in time, or whether this interface could be grown. Other faces, endings or oxygen contents can give very different values."], "caution": "Some of these results are doubtful; see the notes after them.", "substrate": {"formula": "Zr5Si3", "space_group": "P6_3/mcm", "lattice_lengths_A": [7.985, 7.985, 5.552], "face": "(0001)", "cells_in_the_ending": 1, "outer_planes_before_relaxing": "Zr₂, Zr₃Si₃ at 1.4 Å, Zr₂ at 2.8 Å", "on_the_relaxed_bare_face": "each element's outermost atom lies at a depth of 0.0 Å for Zr and 1.2 Å for Si", "bare_work_function_eV": 2.9}, "film": {"formula": "Au", "space_group": "Fm-3m", "lattice_lengths_A": [4.112, 4.112, 4.112], "face": "(111)", "cells_in_the_ending": 1, "outer_planes_before_relaxing": "Au, Au at 2.4 Å", "note": "The lattice lengths are the unstrained crystal's, and the bare levels the strained film's.", "bare_work_function_eV": 5.15}, "fit": "7 cells of Au(111) on 1 of Zr₅Si₃(0001), with [2-31] along [11-20], in 55.2 Å² and 75 atoms; the film is strained by +3.8% and +3.8% in the plane and −4.9% along its normal", "values": {"work_of_separation_J_per_m2": 3.86, "shortest_distance_across_A": 2.45, "contact_potential_eV": 2.26}, "standard_errors": {}, "definitions": {"work_of_separation_J_per_m2": "The energy to part the interface into two relaxed slabs, with the film still strained.", "shortest_distance_across_A": "The shortest distance between an atom of the substrate and one of the film.", "contact_potential_eV": "The film's work function less the substrate's, on the bare faces that join."}, "search": ["the learned potential PET-MAD, with D3's dispersion, relaxed 64 placings of 3 pairs of endings, and has a work of separation of 3.90 J/m² for this one", "Zr₅Si₃ ends, before relaxing and in one cell of its face, in Zr₂, Zr₃Si₃ at 1.4 Å, Zr₂ at 2.8 Å"], "other_endings": ["in the same DFT with Zr₅Si₃ ending in Zr, Zr₃Si₃ at 1.4 Å, Zr₂ at 2.8 Å (the cut goes through a plane of Zr₂, and leaves it partly filled, with Zr), which ranks 0.54 J/m² behind: contact potential +2.09 eV and work of separation 3.37 J/m², with a bare work function of 3.07 eV for Zr₅Si₃ and Au–Si nearest across (its joined cell's furthest atom, of Au, moved 1.31 Å; less sure, for a rearranged joined cell)", "in the same DFT with Zr₅Si₃ ending in Zr₃Si₃, Zr₂ at 1.4 Å, Zr₃Si₃ at 2.8 Å, which ranks 0.95 J/m² behind: contact potential +1.10 eV and work of separation 2.91 J/m², with a bare work function of 4.05 eV for Zr₅Si₃ and Au–Si nearest across (its joined cell's furthest atom, of Au, moved 0.47 Å)"], "bonding": "shortest distance across 2.45 Å (Au–Si, the film's atom first); contacts within 1.17 times their covalent radii and 0.7 Å of both atoms' shortest: Au–Si 5.4 per nm² at 2.45–2.48 Å, Au–Zr 41.7 per nm² at 2.80–3.26 Å", "structure": {"cell_A": [[7.985, 0.0, 0.0], [-3.993, 6.915, 0.0], [0.0, 0.0, 38.4]], "symbols": "Zr Zr Zr Si Si Si Zr Zr Zr Zr Zr Si Si Si Zr Zr Zr Zr Zr Si Si Si Zr Zr Zr Zr Zr Si Si Si Zr Zr Zr Zr Zr Si Si Si Zr Zr Au Au Au Au Au Au Au Au Au Au Au Au Au Au Au Au Au Au Au Au Au Au Au Au Au Au Au Au Au Au Au Au Au Au Au", "substrate_atoms": 40, "positions_from_the_learned_potential_A": [[-2.99, 5.18, 7.7], [5.98, 0.0, 7.7], [1.0, 1.74, 7.7], [6.45, 2.66, 7.68], [3.06, 0.0, 7.68], [2.46, 4.26, 7.69], [-0.0, 4.61, 8.8], [3.99, 2.31, 8.8], [6.97, 1.76, 10.39], [2.03, 0.0, 10.39], [2.98, 5.16, 10.39], [5.55, 4.22, 10.32], [4.87, 0.0, 10.32], [1.56, 2.7, 10.32], [3.99, 2.3, 11.72], [-0.0, 4.61, 11.72], [-2.98, 5.16, 13.13], [5.96, -0.0, 13.13], [1.01, 1.76, 13.13], [-1.55, 2.69, 13.13], [-0.89, 6.92, 13.13], [2.44, 4.22, 13.13], [-0.0, 4.61, 14.52], [3.99, 2.31, 14.52], [6.98, 1.74, 15.91], [-1.98, 6.91, 15.91], [2.99, 5.17, 15.9], [5.55, 4.21, 15.91], [0.87, 6.91, 15.91], [1.56, 2.7, 15.91], [4.0, 2.3, 17.32], [-0.01, 4.61, 17.32], [-2.99, 5.18, 18.65], [1.99, 6.91, 18.64], [1.0, 1.73, 18.64], [6.38, 2.77, 18.52], [3.2, 0.0, 18.52], [2.39, 4.13, 18.5], [-0.01, 4.59, 20.22], [4.01, 2.31, 20.28], [0.27, 1.96, 30.72], [1.98, 2.29, 28.42], [1.41, 0.64, 26.17], [0.47, 2.0, 24.01], [1.51, 2.63, 21.53], [-3.16, 5.92, 30.72], [-1.45, 6.24, 28.42], [-2.01, 4.6, 26.17], [3.97, 6.83, 22.4], [2.18, 0.03, 20.79], [1.98, 6.9, 30.72], [7.68, 0.32, 28.42], [3.12, 5.58, 26.17], [1.85, 6.91, 24.05], [6.88, 1.9, 20.81], [5.4, 2.95, 30.72], [-0.88, 3.28, 28.42], [6.54, 1.63, 26.17], [5.77, 2.99, 23.89], [-2.45, 4.35, 21.59], [2.55, 3.94, 30.72], [4.26, 4.27, 28.42], [3.69, 2.62, 26.17], [3.17, 4.29, 23.65], [2.91, 4.99, 20.75], [-0.3, 4.93, 30.72], [1.41, 5.26, 28.42], [0.84, 3.61, 26.17], [0.34, 4.63, 23.13], [0.98, 6.88, 21.49], [3.12, 0.98, 30.72], [4.83, 1.3, 28.42], [0.27, 6.57, 26.17], [-1.82, 6.11, 23.88], [3.44, 1.56, 23.28]], "relaxed_positions_A": [[-2.99, 5.18, 7.7], [5.98, 0.0, 7.7], [1.0, 1.74, 7.7], [6.45, 2.66, 7.68], [3.06, 0.0, 7.68], [2.46, 4.26, 7.69], [-0.0, 4.61, 8.8], [3.99, 2.31, 8.8], [6.97, 1.76, 10.39], [2.03, 0.0, 10.39], [2.98, 5.16, 10.39], [5.55, 4.22, 10.32], [4.87, 0.0, 10.32], [1.56, 2.7, 10.32], [3.99, 2.3, 11.72], [-0.0, 4.61, 11.72], [-2.98, 5.16, 13.13], [5.96, 0.0, 13.13], [1.01, 1.76, 13.13], [-1.55, 2.69, 13.13], [-0.89, 6.92, 13.13], [2.44, 4.22, 13.13], [0.0, 4.61, 14.52], [3.99, 2.31, 14.52], [6.98, 1.75, 15.89], [-1.98, 6.92, 15.89], [2.99, 5.19, 15.88], [5.55, 4.22, 15.9], [0.88, 6.92, 15.91], [1.58, 2.73, 15.95], [4.03, 2.29, 17.33], [-0.03, 4.62, 17.32], [-2.99, 5.21, 18.63], [2.01, 6.92, 18.62], [0.99, 1.72, 18.66], [6.4, 2.77, 18.57], [3.21, 0.01, 18.57], [2.38, 4.12, 18.48], [-0.0, 4.63, 20.24], [4.02, 2.31, 20.28], [0.23, 1.95, 30.69], [1.94, 2.28, 28.4], [1.38, 0.63, 26.15], [0.41, 1.97, 24.0], [1.53, 2.64, 21.58], [-3.19, 5.9, 30.69], [-1.48, 6.23, 28.4], [-2.05, 4.58, 26.15], [3.94, 6.8, 22.37], [2.21, 0.05, 20.84], [1.94, 6.89, 30.69], [7.65, 0.3, 28.4], [3.09, 5.57, 26.15], [1.85, 6.88, 24.06], [6.89, 1.96, 20.87], [5.37, 2.94, 30.69], [-0.91, 3.26, 28.4], [6.51, 1.62, 26.15], [5.76, 2.97, 23.85], [-2.47, 4.38, 21.58], [2.52, 3.92, 30.69], [4.23, 4.25, 28.4], [3.66, 2.6, 26.15], [3.16, 4.27, 23.67], [2.89, 4.98, 20.72], [-0.34, 4.91, 30.69], [1.37, 5.24, 28.4], [0.81, 3.59, 26.15], [0.33, 4.63, 23.2], [1.01, 6.91, 21.5], [3.09, 0.96, 30.69], [4.8, 1.29, 28.4], [0.24, 6.55, 26.15], [-1.86, 6.09, 23.89], [3.44, 1.51, 23.39]], "largest_force_eV_per_A": 0.018}, "notes_on_the_results": {"warnings": ["The joined cell has rearranged, moving an atom of Au in Au by 2.2 Å, and another search could end elsewhere."]}, "run_times": ["structure search with the learned potential PET-MAD and D3 (75 atoms): 186 s on 16 vCPUs (AMD EPYC).", "r²SCAN+rVV10 relaxation of a slab in our DFT code, 7 runs (35 to 75 atoms): 40 to 156 s each on 16 vCPUs (AMD EPYC, Intel Xeon).", "r²SCAN+rVV10 single point of a slab in our DFT code, 7 runs (35 to 75 atoms): 42 to 453 s each on 16 vCPUs (AMD EPYC)."]}